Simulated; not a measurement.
{"material": "CuAl on SiGe(001)", "family": "metallic compounds on silicon and germanium", "design": {"semiconductor": "SiGe", "face": "(001)", "contact": "CuAl"}, "name": "CuAl on SiGe(001)", "semiconductor": "SiGe", "semiconductor_face": "(001)", "contact": "CuAl", "contact_structure": "relaxed from COD 9017528", "contact_space_group": "C2/m", "spin": "none, so any magnetic order is left out", "terminating_element": null, "segregated_element": null, "method": "Periodic cells of alternating semiconductor and contact, each with two interfaces and its own orientation of the contact, which takes the strain. The learned potential PET-MAD chose each cell's endings and arrangement. Our DFT code then relaxed all but the semiconductor's middle in r²SCAN (PAW, 480 eV). A barrier joins r²SCAN's Fermi level to the bulk's HSE06 band edges through the electrostatic potential in that middle, with spin–orbit coupling in the valence edge. It and the interface energy are means of the cell's two interfaces. The interface energy is against the bulk semiconductor and the strained contact, whose strain energy is the learned potential's, at the chemical potentials given, which are in the middle of any range that is left free, and against the pure element for any added atoms. That with no reservoir has each cell at the potentials that favour it least, of those that the two crystals allow. A relaxation has settled once its forces are under 0.12 eV/Å and the next step promises under 0.03 eV, or once they are under 0.35 eV/Å and two steps have gained under 0.03 eV.", "check_against_measurements": {"summary": "This method failed its comparison with measurements on such contacts. Against published barriers of 12 compound contacts on Si and Ge, half of them sputtered nitrides and most with one reading, it was 0.30 eV off (root mean square). The difference between two contacts was 0.36 eV off, which is worse than the 0.26 eV of predicting none, and had the right sign in only 7 of 18 pairs that differ by 0.2 eV or more. Three of the nitrides, including the worst miss, had an amorphous layer at the interface, which the calculation lacks, but it fails without them too. SiGe and interface energies are unchecked. So these values are this method's, and aren't known to be a real contact's.", "properties": {}}, "notes": ["every interface is clean and at 0 K; the search lets the outer 3 to 4 Å of each crystal mix, which for a reactive metal can take up most or all of the contact, as that may be only 11 Å thick", "the search is short and can miss the lowest arrangement, and the barriers have no image lowering or band bending", "the k-mesh is shifted to leave out the zone's centre, so states at a band's very edge aren't sampled; a negative barrier means that the Fermi level lies in the band, and its size is rough", "VASP supplied the band edges' small steps from the k-mesh to the true extrema, and the spin–orbit shift", "SiGe is an ordered crystal, which stands for the alloy with equal parts"], "electron_barrier_eV": 0.68, "hole_barrier_eV": 0.35, "hse06_band_gap_eV": 1.03, "interface_energy_J_per_m2": 1.03, "interface_energy_with_no_reservoir_J_per_m2": 1.13, "values_are": "means over the cells", "cells_without_a_result": 0, "barrier_standard_error_eV": 0.09, "barrier_standard_error_is": "from these cells' scatter", "chemical_potentials_against_the_elements_eV": {"Si": 0.01, "Ge": 0.01, "Cu": -0.24, "Al": -0.24}, "cells": [{"contact_face": "(111)", "contact_strains_percent": [-1.2, -2.8], "area_angstrom2": 92.2, "formula": "Al40Cu48Ge48Si54", "electron_barrier_eV": 0.58, "hole_barrier_eV": 0.46, "interface_energy_J_per_m2": 1.0, "k_mesh": [4, 2, 1], "largest_force_eV_per_angstrom": 0.045, "relaxation_settled": true, "thickest_mixed_layer_angstrom": 0.0, "contact_atoms": 88, "contact_atoms_over_3.6_angstrom_from_the_semiconductors": 56, "structure_from_the_learned_potential": {"lattice_angstrom": [[-7.841, 0.0, 0.0], [-3.921, -11.762, 0.0], [3.804, 3.859, 36.285]], "species": ["Cu", "Cu", "Cu", "Cu", "Cu", "Cu", "Cu", "Cu", "Al", "Al", "Al", "Al", "Al", "Cu", "Al", "Al", "Cu", "Al", "Al", "Al", "Cu", "Cu", "Cu", "Cu", "Cu", "Cu", "Cu", "Si", "Si", "Si", "Si", "Si", "Si", "Ge", "Ge", "Ge", "Ge", "Ge", "Ge", "Si", "Si", "Si", "Si", "Si", "Si", "Ge", "Ge", "Ge", "Ge", "Ge", "Ge", "Si", "Si", "Si", "Si", "Si", "Si", "Ge", "Ge", "Ge", "Ge", "Ge", "Ge", "Si", "Si", "Si", "Si", "Si", "Si", "Ge", "Ge", "Ge", "Ge", "Ge", "Ge", "Si", "Si", "Si", "Si", "Si", "Si", "Ge", "Ge", "Ge", "Ge", "Ge", "Ge", "Si", "Si", "Si", "Si", "Si", "Si", "Ge", "Ge", "Ge", "Ge", "Ge", "Ge", "Si", "Si", "Si", "Si", "Si", "Si", "Ge", "Ge", "Ge", "Ge", "Ge", "Ge", "Si", "Si", "Si", "Si", "Si", "Si", "Ge", "Ge", "Ge", "Ge", "Ge", "Ge", "Si", "Si", "Si", "Si", "Si", "Si", "Cu", "Cu", "Cu", "Cu", "Cu", "Cu", "Cu", "Cu", "Cu", "Al", "Al", "Cu", "Al", "Al", "Al", "Al", "Cu", "Al", "Al", "Al", "Al", "Cu", "Cu", "Cu", "Cu", "Cu", "Cu", "Cu", "Cu", "Al", "Al", "Al", "Al", "Al", "Al", "Cu", "Cu", "Al", "Al", "Al", "Al", "Cu", "Cu", "Cu", "Cu", "Cu", "Cu", "Cu", "Cu", "Al", "Al", "Al", "Al", "Al", "Al", "Cu", "Cu", "Al", "Al", "Al", "Al"], "cartesian_positions_angstrom": [[-7.899, -2.086, -16.101], [-5.973, -7.954, -16.047], [-6.015, -3.911, -16.05], [-4.062, -9.769, -15.988], [-1.864, -3.898, -15.84], [-7.75, -9.679, -15.783], [-7.831, -5.754, -15.811], [-5.862, -11.558, -15.762], [-4.25, -0.211, -14.838], [-2.242, -6.197, -14.813], [-4.032, -3.751, -14.611], [-5.734, -5.949, -14.535], [-9.978, -9.492, -14.481], [-5.964, -1.947, -14.514], [-7.693, -0.07, -14.464], [-1.95, -1.926, -14.449], [-4.02, -7.83, -14.345], [-7.738, -3.797, -14.272], [-7.881, -7.672, -14.255], [-5.684, -9.534, -14.08], [-7.94, -9.9, -13.156], [-2.036, -4.078, -13.158], [-6.044, -11.726, -13.12], [-9.781, -11.641, -12.97], [-3.908, -5.824, -12.951], [-3.971, -1.899, -12.944], [-5.792, -3.916, -12.882], [-4.687, -7.922, -12.014], [-4.029, -11.74, -11.874], [-7.108, -7.866, -11.839], [-7.921, -3.938, -11.804], [-3.801, -3.897, -11.638], [-7.858, -11.707, -11.627], [-3.973, -9.751, -10.52], [-7.805, -5.937, -10.493], [-7.864, -1.94, -10.477], [-3.97, -5.982, -10.41], [-7.775, -9.698, -10.337], [-3.903, -1.931, -10.246], [-9.842, -9.727, -9.108], [-9.784, -5.968, -9.099], [-5.915, -5.859, -9.008], [-5.95, -1.947, -9.022], [-5.815, -9.803, -8.967], [-1.893, -1.958, -8.97], [-9.812, -11.713, -7.687], [-1.954, -3.978, -7.677], [-9.808, -7.85, -7.625], [-5.892, -3.898, -7.618], [-5.876, -7.824, -7.614], [-1.942, -0.004, -7.587], [-7.843, -7.843, -6.239], [-7.859, -3.931, -6.244], [-3.921, -7.835, -6.232], [-3.91, -3.926, -6.255], [-3.939, 0.009, -6.255], [0.026, 0.009, -6.236], [-7.841, -5.881, -4.852], [-7.841, -1.96, -4.852], [-3.921, -5.881, -4.852], [-3.921, -1.96, -4.852], [-7.841, -9.802, -4.852], [-3.921, -9.802, -4.852], [-5.881, -9.802, -3.465], [-5.881, -5.881, -3.465], [-9.802, -9.802, -3.465], [-1.96, -5.881, -3.465], [-1.96, -1.96, -3.465], [-5.881, -1.96, -3.465], [-5.881, -7.841, -2.079], [-5.881, -3.921, -2.079], [-9.802, -7.841, -2.079], [-1.96, -3.921, -2.079], [-5.881, -11.762, -2.079], [-9.802, -11.762, -2.079], [-3.921, -11.762, -0.693], [-3.921, -7.841, -0.693], [-7.841, -11.762, -0.693], [-7.841, -7.841, -0.693], [-7.841, -3.921, -0.693], [-3.921, -3.921, -0.693], [-3.921, -9.802, 0.693], [-3.921, -5.881, 0.693], [-7.841, -9.802, 0.693], [-7.841, -5.881, 0.693], [-7.841, -1.96, 0.693], [-3.921, -1.96, 0.693], [-5.881, -1.96, 2.079], [-9.802, -9.802, 2.079], [-1.96, -1.96, 2.079], [-5.881, -9.802, 2.079], [-5.881, -5.881, 2.079], [-1.96, -5.881, 2.079], [-9.802, -11.762, 3.465], [-9.802, -7.841, 3.465], [-5.881, -11.762, 3.465], [-5.881, -7.841, 3.465], [-5.881, -3.921, 3.465], [-1.96, -3.921, 3.465], [-3.921, -3.921, 4.852], [-7.841, -11.762, 4.852], [-7.841, -3.921, 4.852], [-3.921, -11.762, 4.852], [-3.921, -7.841, 4.852], [-7.841, -7.841, 4.852], [-3.902, -1.968, 6.221], [-7.834, -9.819, 6.262], [-7.845, -1.971, 6.222], [-3.922, -9.8, 6.224], [-3.919, -5.859, 6.28], [-7.86, -5.872, 6.252], [-5.873, -2.031, 7.574], [-9.827, -9.82, 7.627], [-1.952, -1.978, 7.628], [-5.848, -9.779, 7.647], [-5.915, -5.839, 7.661], [-9.79, -5.852, 7.695], [-5.94, -0.077, 8.93], [-1.873, -0.01, 8.988], [-5.871, -7.804, 9.012], [-9.758, -7.866, 9.008], [-1.964, -3.874, 9.092], [-5.965, -3.894, 9.09], [-3.934, -0.035, 10.25], [-3.907, -7.903, 10.371], [-7.796, -7.891, 10.418], [-4.019, -3.775, 10.47], [-7.774, -0.712, 10.48], [-7.743, -3.218, 10.645], [-3.96, -10.029, 11.412], [-1.906, -4.125, 11.552], [-1.97, -0.038, 11.591], [-7.835, -9.89, 11.6], [-7.895, -5.878, 11.62], [-9.745, -11.704, 11.7], [-3.844, -5.878, 11.695], [-3.849, -1.801, 11.797], [-9.754, -7.493, 11.874], [-6.11, -2.146, 12.709], [-4.18, -7.992, 12.875], [-7.758, -3.869, 13.024], [-3.948, -3.932, 13.073], [-9.829, -9.777, 13.096], [-6.036, -5.752, 13.115], [-7.651, -7.986, 13.14], [-5.834, -9.8, 13.185], [-1.818, -2.13, 13.182], [-4.114, -11.686, 13.226], [-7.561, -11.499, 13.489], [-9.507, -5.566, 13.568], [-5.922, -0.168, 14.452], [-3.98, -6.01, 14.461], [-9.928, -7.837, 14.488], [-4.051, -1.985, 14.471], [-7.728, -1.944, 14.674], [-5.799, -7.813, 14.713], [-5.856, -3.732, 14.729], [-3.887, -9.61, 14.782], [-8.15, -4.18, 15.59], [-6.192, -10.054, 15.646], [-2.169, -1.823, 15.992], [-8.055, -7.691, 16.018], [-5.935, -5.87, 16.037], [-0.033, -0.007, 16.049], [-3.961, 0.002, 16.015], [-1.999, -5.869, 16.043], [-9.667, -9.937, 16.048], [-3.806, -4.052, 16.064], [-3.686, -7.57, 16.463], [-5.639, -1.724, 16.431], [-7.949, -2.168, 17.302], [-5.989, -8.016, 17.332], [-6.094, -3.954, 17.391], [-4.108, -9.827, 17.388], [-7.802, -9.786, 17.576], [-1.909, -3.911, 17.561], [-5.926, -11.593, 17.616], [-7.884, -5.693, 17.65], [-2.348, -6.131, 18.547], [-4.307, -0.286, 18.498], [-4.19, -3.815, 18.868], [-10.078, -9.678, 18.904], [-7.952, -7.836, 18.913], [-2.067, -1.981, 18.887], [-6.004, -1.998, 18.917], [-4.031, -7.851, 18.952], [-7.773, -0.174, 18.906], [-5.822, -6.026, 18.975], [-5.716, -9.565, 19.309], [-7.692, -3.665, 19.395]]}, "structure_relaxed_in_r2scan": {"lattice_angstrom": [[-7.841, 0.0, 0.0], [-3.921, -11.762, 0.0], [3.833, 3.886, 36.263]], "species": ["Cu", "Cu", "Cu", "Cu", "Cu", "Cu", "Cu", "Cu", "Al", "Al", "Al", "Al", "Al", "Cu", "Al", "Al", "Cu", "Al", "Al", "Al", "Cu", "Cu", "Cu", "Cu", "Cu", "Cu", "Cu", "Si", "Si", "Si", "Si", "Si", "Si", "Ge", "Ge", "Ge", "Ge", "Ge", "Ge", "Si", "Si", "Si", "Si", "Si", "Si", "Ge", "Ge", "Ge", "Ge", "Ge", "Ge", "Si", "Si", "Si", "Si", "Si", "Si", "Ge", "Ge", "Ge", "Ge", "Ge", "Ge", "Si", "Si", "Si", "Si", "Si", "Si", "Ge", "Ge", "Ge", "Ge", "Ge", "Ge", "Si", "Si", "Si", "Si", "Si", "Si", "Ge", "Ge", "Ge", "Ge", "Ge", "Ge", "Si", "Si", "Si", "Si", "Si", "Si", "Ge", "Ge", "Ge", "Ge", "Ge", "Ge", "Si", "Si", "Si", "Si", "Si", "Si", "Ge", "Ge", "Ge", "Ge", "Ge", "Ge", "Si", "Si", "Si", "Si", "Si", "Si", "Ge", "Ge", "Ge", "Ge", "Ge", "Ge", "Si", "Si", "Si", "Si", "Si", "Si", "Cu", "Cu", "Cu", "Cu", "Cu", "Cu", "Cu", "Cu", "Cu", "Al", "Al", "Cu", "Al", "Al", "Al", "Al", "Cu", "Al", "Al", "Al", "Al", "Cu", "Cu", "Cu", "Cu", "Cu", "Cu", "Cu", "Cu", "Al", "Al", "Al", "Al", "Al", "Al", "Cu", "Cu", "Al", "Al", "Al", "Al", "Cu", "Cu", "Cu", "Cu", "Cu", "Cu", "Cu", "Cu", "Al", "Al", "Al", "Al", "Al", "Al", "Cu", "Cu", "Al", "Al", "Al", "Al"], "cartesian_positions_angstrom": [[-7.899, -2.094, -16.072], [-5.961, -7.965, -16.033], [-5.995, -3.917, -16.026], [-4.052, -9.779, -15.98], [-1.879, -3.901, -15.826], [-7.75, -9.696, -15.774], [-7.846, -5.761, -15.809], [-5.877, -11.568, -15.768], [-4.235, -0.224, -14.807], [-2.241, -6.195, -14.799], [-4.032, -3.763, -14.557], [-5.756, -5.968, -14.496], [-9.976, -9.509, -14.476], [-5.97, -1.94, -14.472], [-7.708, -0.078, -14.447], [-1.936, -1.941, -14.393], [-4.002, -7.841, -14.34], [-7.733, -3.824, -14.269], [-7.895, -7.682, -14.274], [-5.673, -9.544, -14.085], [-7.923, -9.894, -13.172], [-2.013, -4.119, -13.16], [-6.034, -11.709, -13.105], [-9.774, -11.616, -12.985], [-3.899, -5.844, -12.936], [-3.982, -1.89, -12.925], [-5.797, -3.951, -12.847], [-4.701, -7.924, -11.996], [-3.995, -11.73, -11.877], [-7.11, -7.871, -11.846], [-7.925, -3.941, -11.817], [-3.773, -3.906, -11.664], [-7.89, -11.676, -11.634], [-3.972, -9.746, -10.512], [-7.826, -5.948, -10.505], [-7.859, -1.94, -10.497], [-3.985, -5.972, -10.405], [-7.759, -9.698, -10.313], [-3.91, -1.924, -10.272], [-9.837, -9.725, -9.094], [-9.792, -5.955, -9.094], [-5.937, -5.87, -9.017], [-5.95, -1.957, -9.028], [-5.807, -9.801, -8.955], [-1.894, -1.95, -8.995], [-9.811, -11.719, -7.69], [-1.958, -3.964, -7.684], [-9.81, -7.84, -7.621], [-5.894, -3.912, -7.627], [-5.875, -7.823, -7.609], [-1.937, -0.003, -7.592], [-7.843, -7.843, -6.237], [-7.858, -3.931, -6.248], [-3.921, -7.831, -6.228], [-3.913, -3.925, -6.259], [-3.935, 0.006, -6.257], [0.026, 0.006, -6.235], [-7.841, -5.881, -4.852], [-7.841, -1.96, -4.852], [-3.921, -5.881, -4.852], [-3.921, -1.96, -4.852], [-7.841, -9.802, -4.852], [-3.921, -9.802, -4.852], [-5.881, -9.802, -3.465], [-5.881, -5.881, -3.465], [-9.802, -9.802, -3.465], [-1.96, -5.881, -3.465], [-1.96, -1.96, -3.465], [-5.881, -1.96, -3.465], [-5.881, -7.841, -2.079], [-5.881, -3.921, -2.079], [-9.802, -7.841, -2.079], [-1.96, -3.921, -2.079], [-5.881, -11.762, -2.079], [-9.802, -11.762, -2.079], [-3.921, -11.762, -0.693], [-3.921, -7.841, -0.693], [-7.841, -11.762, -0.693], [-7.841, -7.841, -0.693], [-7.841, -3.921, -0.693], [-3.921, -3.921, -0.693], [-3.921, -9.802, 0.693], [-3.921, -5.881, 0.693], [-7.841, -9.802, 0.693], [-7.841, -5.881, 0.693], [-7.841, -1.96, 0.693], [-3.921, -1.96, 0.693], [-5.881, -1.96, 2.079], [-9.802, -9.802, 2.079], [-1.96, -1.96, 2.079], [-5.881, -9.802, 2.079], [-5.881, -5.881, 2.079], [-1.96, -5.881, 2.079], [-9.802, -11.762, 3.465], [-9.802, -7.841, 3.465], [-5.881, -11.762, 3.465], [-5.881, -7.841, 3.465], [-5.881, -3.921, 3.465], [-1.96, -3.921, 3.465], [-3.921, -3.921, 4.852], [-7.841, -11.762, 4.852], [-7.841, -3.921, 4.852], [-3.921, -11.762, 4.852], [-3.921, -7.841, 4.852], [-7.841, -7.841, 4.852], [-3.904, -1.965, 6.229], [-7.838, -9.819, 6.261], [-7.843, -1.97, 6.225], [-3.927, -9.8, 6.223], [-3.926, -5.861, 6.279], [-7.859, -5.874, 6.252], [-5.876, -2.029, 7.577], [-9.832, -9.823, 7.618], [-1.946, -1.968, 7.636], [-5.854, -9.767, 7.645], [-5.917, -5.845, 7.664], [-9.796, -5.863, 7.688], [-5.955, -0.076, 8.934], [-1.878, 0.004, 8.998], [-5.883, -7.804, 9.032], [-9.764, -7.874, 9.005], [-1.988, -3.877, 9.085], [-5.985, -3.892, 9.087], [-3.947, -0.019, 10.26], [-3.912, -7.891, 10.386], [-7.813, -7.914, 10.424], [-4.042, -3.818, 10.472], [-7.769, -0.746, 10.507], [-7.751, -3.211, 10.646], [-3.963, -10.014, 11.398], [-1.916, -4.128, 11.538], [-1.97, -0.039, 11.583], [-7.824, -9.898, 11.615], [-7.912, -5.891, 11.613], [-9.752, -11.711, 11.714], [-3.85, -5.878, 11.695], [-3.854, -1.819, 11.778], [-9.773, -7.48, 11.878], [-6.101, -2.15, 12.73], [-4.179, -7.986, 12.894], [-7.762, -3.877, 13.015], [-3.956, -3.93, 13.078], [-9.82, -9.77, 13.091], [-6.029, -5.758, 13.102], [-7.661, -7.99, 13.14], [-5.838, -9.81, 13.168], [-1.825, -2.131, 13.176], [-4.102, -11.691, 13.209], [-7.568, -11.504, 13.477], [-9.525, -5.56, 13.552], [-5.912, -0.166, 14.449], [-3.968, -6.003, 14.465], [-9.91, -7.835, 14.479], [-4.042, -1.978, 14.472], [-7.75, -1.945, 14.661], [-5.816, -7.808, 14.701], [-5.87, -3.73, 14.72], [-3.898, -9.609, 14.769], [-8.149, -4.18, 15.578], [-6.184, -10.048, 15.644], [-2.177, -1.821, 16.02], [-8.044, -7.688, 16.018], [-5.924, -5.873, 16.043], [-0.026, -0.014, 16.051], [-3.953, 0.012, 16.002], [-2.002, -5.864, 16.033], [-9.661, -9.931, 16.041], [-3.814, -4.038, 16.07], [-3.678, -7.574, 16.451], [-5.63, -1.719, 16.427], [-7.92, -2.183, 17.288], [-5.958, -8.024, 17.329], [-6.072, -3.949, 17.393], [-4.083, -9.825, 17.376], [-7.799, -9.779, 17.559], [-1.912, -3.899, 17.555], [-5.926, -11.575, 17.629], [-7.899, -5.662, 17.631], [-2.331, -6.123, 18.532], [-4.295, -0.265, 18.496], [-4.172, -3.807, 18.869], [-10.06, -9.679, 18.905], [-7.941, -7.823, 18.886], [-2.046, -1.968, 18.892], [-5.981, -1.985, 18.91], [-4.013, -7.845, 18.954], [-7.748, -0.166, 18.892], [-5.807, -6.03, 18.943], [-5.706, -9.546, 19.308], [-7.666, -3.648, 19.397]]}}, {"contact_face": "(001)", "contact_strains_percent": [3.5, 1.6], "area_angstrom2": 76.9, "formula": "Al45Cu44Ge50Si46", "electron_barrier_eV": 0.83, "hole_barrier_eV": 0.2, "interface_energy_J_per_m2": 1.11, "rough_electron_barriers_at_the_semiconductors_upper_and_lower_faces_from_the_field_in_its_middle_eV": [0.78, 0.89], "k_mesh": [4, 4, 1], "largest_force_eV_per_angstrom": 0.047, "relaxation_settled": true, "thickest_mixed_layer_angstrom": 0.0, "contact_atoms": 89, "contact_atoms_over_3.6_angstrom_from_the_semiconductors": 67, "structure_from_the_learned_potential": {"lattice_angstrom": [[3.921, 7.841, 0.0], [-7.841, 3.921, 0.0], [2.381, -4.427, 43.669]], "species": ["Cu", "Cu", "Cu", "Cu", "Cu", "Cu", "Al", "Al", "Al", "Cu", "Cu", "Cu", "Cu", "Cu", "Cu", "Al", "Al", "Al", "Al", "Al", "Al", "Si", "Ge", "Ge", "Ge", "Ge", "Ge", "Si", "Si", "Si", "Si", "Si", "Ge", "Ge", "Ge", "Ge", "Ge", "Si", "Si", "Si", "Si", "Si", "Ge", "Ge", "Ge", "Ge", "Ge", "Si", "Si", "Si", "Si", "Si", "Ge", "Ge", "Ge", "Ge", "Ge", "Si", "Si", "Si", "Si", "Si", "Ge", "Ge", "Ge", "Ge", "Ge", "Si", "Si", "Si", "Si", "Si", "Ge", "Ge", "Ge", "Ge", "Ge", "Si", "Si", "Si", "Si", "Si", "Ge", "Ge", "Ge", "Ge", "Ge", "Si", "Si", "Si", "Si", "Si", "Ge", "Ge", "Ge", "Ge", "Ge", "Si", "Si", "Si", "Si", "Si", "Ge", "Ge", "Ge", "Ge", "Ge", "Si", "Si", "Si", "Si", "Si", "Ge", "Ge", "Ge", "Ge", "Ge", "Cu", "Cu", "Al", "Al", "Al", "Al", "Al", "Al", "Cu", "Cu", "Cu", "Cu", "Cu", "Cu", "Al", "Al", "Al", "Cu", "Cu", "Cu", "Cu", "Cu", "Cu", "Al", "Al", "Al", "Al", "Al", "Al", "Cu", "Cu", "Cu", "Al", "Al", "Al", "Al", "Al", "Al", "Cu", "Cu", "Cu", "Cu", "Cu", "Cu", "Al", "Al", "Al", "Cu", "Cu", "Cu", "Cu", "Cu", "Cu", "Al", "Al", "Al", "Al", "Al", "Al", "Cu", "Cu", "Cu", "Al", "Al", "Al", "Al", "Al", "Al"], "cartesian_positions_angstrom": [[-3.032, 9.75, -18.411], [0.917, 4.49, -18.342], [-3.026, 3.153, -18.269], [1.704, 8.625, -17.499], [-6.119, 5.95, -17.491], [-2.16, 7.139, -17.349], [-7.59, 3.854, -17.076], [-3.702, 5.088, -16.96], [0.245, 6.393, -16.9], [2.653, 5.674, -16.859], [-1.218, 4.337, -16.755], [-5.163, 3.022, -16.771], [-0.38, 8.526, -16.023], [-0.436, 2.016, -16.043], [-4.387, 7.159, -15.975], [-3.001, 9.138, -15.953], [1.085, 4.027, -15.628], [-2.803, 2.648, -15.473], [2.12, 7.756, -15.302], [-5.94, 5.301, -15.15], [-2.092, 6.138, -14.95], [-1.376, 9.987, -14.384], [-2.052, 4.023, -13.411], [-1.841, 7.907, -13.202], [1.898, 4.553, -13.205], [-5.837, 4.047, -13.05], [1.977, 7.117, -12.992], [-0.09, 3.961, -11.939], [-3.919, 7.936, -11.902], [-3.832, 4.01, -11.788], [-3.919, 11.677, -11.754], [0.039, 7.763, -11.737], [-0.03, 1.988, -10.509], [-3.871, 1.977, -10.443], [-3.918, 5.976, -10.442], [-0.079, 5.816, -10.365], [-3.859, 9.765, -10.342], [-5.905, 5.91, -9.084], [-1.939, 1.975, -9.037], [1.948, 5.856, -9.035], [-1.898, 9.79, -9.002], [-2.006, 5.908, -8.98], [-5.874, 3.945, -7.663], [1.97, 7.838, -7.654], [-5.891, 7.833, -7.633], [-1.978, 3.924, -7.625], [-1.94, 7.852, -7.592], [0.025, 7.842, -6.234], [-3.935, 3.923, -6.242], [-3.927, 7.843, -6.24], [0.008, 0.001, -6.256], [-0.009, 3.922, -6.242], [-3.921, 1.96, -4.852], [-3.921, 5.881, -4.852], [-3.921, 9.802, -4.852], [0.0, 1.96, -4.852], [0.0, 5.881, -4.852], [1.96, 5.881, -3.465], [-1.96, 1.96, -3.465], [-1.96, 5.881, -3.465], [-1.96, 9.802, -3.465], [-5.881, 5.881, -3.465], [1.96, 7.841, -2.079], [-1.96, 3.921, -2.079], [-1.96, 7.841, -2.079], [-5.881, 3.921, -2.079], [1.96, 3.921, -2.079], [-3.921, 7.841, -0.693], [0.0, 0.0, -0.693], [0.0, 3.921, -0.693], [0.0, 7.841, -0.693], [-3.921, 3.921, -0.693], [-3.921, 9.802, 0.693], [0.0, 1.96, 0.693], [0.0, 5.881, 0.693], [-3.921, 1.96, 0.693], [-3.921, 5.881, 0.693], [-1.96, 5.881, 2.079], [-1.96, 9.802, 2.079], [-5.881, 5.881, 2.079], [1.96, 5.881, 2.079], [-1.96, 1.96, 2.079], [-1.96, 7.841, 3.465], [-5.881, 3.921, 3.465], [1.96, 3.921, 3.465], [1.96, 7.841, 3.465], [-1.96, 3.921, 3.465], [0.0, 3.921, 4.852], [0.0, 7.841, 4.852], [-3.921, 3.921, 4.852], [-3.921, 7.841, 4.852], [0.0, 0.0, 4.852], [0.004, 5.878, 6.264], [-3.924, 1.957, 6.223], [-3.915, 5.879, 6.246], [-3.93, 9.813, 6.244], [0.0, 1.952, 6.244], [-1.956, 9.863, 7.608], [-1.977, 1.906, 7.614], [-5.876, 5.873, 7.64], [-1.968, 5.862, 7.661], [1.971, 5.885, 7.673], [-1.959, 7.91, 8.951], [-2.003, 3.828, 9.004], [-5.873, 7.82, 9.031], [-5.835, 3.941, 9.076], [1.978, 7.842, 9.092], [-0.035, 3.866, 10.364], [-3.88, 7.809, 10.389], [-0.055, 7.878, 10.409], [-7.77, 3.942, 10.502], [-3.893, 3.89, 10.543], [-0.59, 5.846, 11.558], [-4.212, 9.734, 11.779], [-3.252, 5.919, 11.801], [0.164, 2.019, 11.903], [-0.081, 9.737, 11.976], [-6.321, 3.227, 12.779], [1.474, 5.708, 12.892], [-5.727, 7.23, 13.402], [-2.025, 8.734, 13.444], [-1.866, 2.058, 13.432], [-4.654, 4.483, 14.142], [-0.765, 5.717, 14.126], [3.148, 7.017, 14.162], [-3.254, 6.518, 14.158], [-7.1, 5.144, 14.256], [0.764, 7.736, 14.341], [-2.391, 4.053, 15.113], [-2.408, 10.624, 15.246], [1.514, 5.315, 15.282], [-0.002, 3.264, 15.395], [-3.895, 1.975, 15.395], [-3.908, 8.465, 15.492], [-1.445, 7.715, 15.673], [-5.391, 6.41, 15.754], [-1.449, 1.195, 15.755], [3.288, 6.543, 16.717], [-4.53, 3.926, 16.711], [-0.635, 5.228, 16.714], [-3.072, 6.017, 16.837], [0.847, 7.328, 16.913], [-6.989, 4.726, 16.899], [-2.082, 3.088, 17.412], [1.818, 4.333, 17.462], [-2.081, 9.588, 17.43], [-5.204, 5.888, 18.234], [-1.3, 7.21, 18.203], [-1.284, 0.674, 18.234], [-4.397, 3.481, 19.076], [-0.492, 4.792, 19.084], [-4.409, 10.018, 19.082], [0.504, 8.372, 19.57], [0.504, 1.836, 19.587], [-3.423, 7.073, 19.556], [1.986, 3.917, 19.826], [-1.933, 9.148, 19.806], [-1.93, 2.618, 19.798], [-5.046, 5.415, 20.705], [-1.132, 6.737, 20.688], [2.797, 8.024, 20.719], [1.322, 5.908, 21.018], [-6.516, 3.293, 21.006], [-2.594, 4.601, 21.008], [-4.059, 2.475, 21.302], [-0.144, 3.776, 21.317], [-4.073, 9.017, 21.312], [0.668, 7.891, 22.222], [0.666, 1.338, 22.246], [-3.264, 6.592, 22.197], [-5.699, 7.349, 22.447], [-1.774, 8.673, 22.428], [-1.763, 2.131, 22.437], [-4.716, 4.404, 22.946], [-0.798, 5.728, 22.918], [3.141, 7.03, 22.984], [0.014, 3.288, 23.796], [-3.927, 8.556, 23.754], [-3.894, 2.013, 23.754], [-7.0, 4.822, 24.648], [-3.139, 6.158, 24.584], [0.831, 7.428, 24.619], [-2.117, 9.749, 25.048], [-2.091, 3.175, 25.122], [1.768, 4.465, 25.104]]}, "structure_relaxed_in_r2scan": {"lattice_angstrom": [[3.921, 7.841, 0.0], [-7.841, 3.921, 0.0], [2.37, -4.421, 43.715]], "species": ["Cu", "Cu", "Cu", "Cu", "Cu", "Cu", "Al", "Al", "Al", "Cu", "Cu", "Cu", "Cu", "Cu", "Cu", "Al", "Al", "Al", "Al", "Al", "Al", "Si", "Ge", "Ge", "Ge", "Ge", "Ge", "Si", "Si", "Si", "Si", "Si", "Ge", "Ge", "Ge", "Ge", "Ge", "Si", "Si", "Si", "Si", "Si", "Ge", "Ge", "Ge", "Ge", "Ge", "Si", "Si", "Si", "Si", "Si", "Ge", "Ge", "Ge", "Ge", "Ge", "Si", "Si", "Si", "Si", "Si", "Ge", "Ge", "Ge", "Ge", "Ge", "Si", "Si", "Si", "Si", "Si", "Ge", "Ge", "Ge", "Ge", "Ge", "Si", "Si", "Si", "Si", "Si", "Ge", "Ge", "Ge", "Ge", "Ge", "Si", "Si", "Si", "Si", "Si", "Ge", "Ge", "Ge", "Ge", "Ge", "Si", "Si", "Si", "Si", "Si", "Ge", "Ge", "Ge", "Ge", "Ge", "Si", "Si", "Si", "Si", "Si", "Ge", "Ge", "Ge", "Ge", "Ge", "Cu", "Cu", "Al", "Al", "Al", "Al", "Al", "Al", "Cu", "Cu", "Cu", "Cu", "Cu", "Cu", "Al", "Al", "Al", "Cu", "Cu", "Cu", "Cu", "Cu", "Cu", "Al", "Al", "Al", "Al", "Al", "Al", "Cu", "Cu", "Cu", "Al", "Al", "Al", "Al", "Al", "Al", "Cu", "Cu", "Cu", "Cu", "Cu", "Cu", "Al", "Al", "Al", "Cu", "Cu", "Cu", "Cu", "Cu", "Cu", "Al", "Al", "Al", "Al", "Al", "Al", "Cu", "Cu", "Cu", "Al", "Al", "Al", "Al", "Al", "Al"], "cartesian_positions_angstrom": [[-3.029, 9.758, -18.433], [0.923, 4.494, -18.368], [-3.02, 3.153, -18.278], [1.709, 8.634, -17.515], [-6.116, 5.972, -17.493], [-2.157, 7.139, -17.365], [-7.589, 3.848, -17.039], [-3.71, 5.092, -16.949], [0.255, 6.401, -16.913], [2.661, 5.666, -16.852], [-1.196, 4.324, -16.766], [-5.157, 3.02, -16.726], [-0.355, 8.531, -15.994], [-0.436, 2.026, -16.02], [-4.386, 7.164, -15.953], [-2.975, 9.133, -15.955], [1.1, 4.049, -15.604], [-2.792, 2.667, -15.422], [2.106, 7.761, -15.288], [-5.945, 5.288, -15.137], [-2.052, 6.117, -14.966], [-1.34, 10.006, -14.364], [-2.047, 4.058, -13.362], [-1.887, 7.889, -13.214], [1.886, 4.546, -13.156], [-5.839, 4.062, -13.031], [1.956, 7.108, -12.978], [-0.095, 3.95, -11.896], [-3.933, 7.926, -11.88], [-3.846, 4.004, -11.754], [-3.929, 11.674, -11.752], [0.014, 7.767, -11.746], [-0.034, 1.97, -10.49], [-3.882, 1.968, -10.437], [-3.911, 5.973, -10.417], [-0.086, 5.829, -10.354], [-3.872, 9.766, -10.335], [-5.905, 5.904, -9.072], [-1.95, 1.967, -9.03], [1.942, 5.854, -9.028], [-1.904, 9.784, -8.998], [-2.004, 5.908, -8.962], [-5.876, 3.939, -7.66], [1.962, 7.834, -7.65], [-5.892, 7.831, -7.629], [-1.981, 3.918, -7.622], [-1.94, 7.853, -7.584], [0.021, 7.841, -6.228], [-3.934, 3.921, -6.24], [-3.926, 7.843, -6.238], [0.004, -0.002, -6.257], [-0.01, 3.922, -6.241], [-3.921, 1.96, -4.852], [-3.921, 5.881, -4.852], [-3.921, 9.802, -4.852], [0.0, 1.96, -4.852], [0.0, 5.881, -4.852], [1.96, 5.881, -3.465], [-1.96, 1.96, -3.465], [-1.96, 5.881, -3.465], [-1.96, 9.802, -3.465], [-5.881, 5.881, -3.465], [1.96, 7.841, -2.079], [-1.96, 3.921, -2.079], [-1.96, 7.841, -2.079], [-5.881, 3.921, -2.079], [1.96, 3.921, -2.079], [-3.921, 7.841, -0.693], [0.0, 0.0, -0.693], [0.0, 3.921, -0.693], [0.0, 7.841, -0.693], [-3.921, 3.921, -0.693], [-3.921, 9.802, 0.693], [0.0, 1.96, 0.693], [0.0, 5.881, 0.693], [-3.921, 1.96, 0.693], [-3.921, 5.881, 0.693], [-1.96, 5.881, 2.079], [-1.96, 9.802, 2.079], [-5.881, 5.881, 2.079], [1.96, 5.881, 2.079], [-1.96, 1.96, 2.079], [-1.96, 7.841, 3.465], [-5.881, 3.921, 3.465], [1.96, 3.921, 3.465], [1.96, 7.841, 3.465], [-1.96, 3.921, 3.465], [0.0, 3.921, 4.852], [0.0, 7.841, 4.852], [-3.921, 3.921, 4.852], [-3.921, 7.841, 4.852], [0.0, 0.0, 4.852], [0.007, 5.877, 6.257], [-3.921, 1.958, 6.21], [-3.914, 5.878, 6.242], [-3.926, 9.816, 6.238], [0.006, 1.95, 6.242], [-1.946, 9.862, 7.588], [-1.978, 1.905, 7.594], [-5.872, 5.872, 7.636], [-1.963, 5.859, 7.643], [1.974, 5.881, 7.657], [-1.95, 7.906, 8.914], [-1.991, 3.825, 8.985], [-5.866, 7.824, 9.021], [-5.834, 3.934, 9.064], [1.97, 7.84, 9.064], [-0.029, 3.873, 10.353], [-3.857, 7.828, 10.35], [-0.063, 7.872, 10.379], [-7.786, 3.942, 10.462], [-3.873, 3.89, 10.519], [-0.602, 5.851, 11.541], [-4.226, 9.739, 11.745], [-3.252, 5.934, 11.747], [0.164, 2.009, 11.875], [-0.097, 9.722, 11.954], [-6.281, 3.164, 12.77], [1.485, 5.712, 12.891], [-5.702, 7.243, 13.388], [-2.059, 8.694, 13.432], [-1.865, 2.062, 13.413], [-4.662, 4.472, 14.161], [-0.756, 5.73, 14.112], [3.151, 7.026, 14.156], [-3.264, 6.503, 14.126], [-7.092, 5.139, 14.205], [0.778, 7.731, 14.343], [-2.385, 4.053, 15.065], [-2.411, 10.611, 15.237], [1.511, 5.333, 15.272], [0.0, 3.278, 15.385], [-3.89, 1.981, 15.4], [-3.915, 8.458, 15.483], [-1.452, 7.738, 15.673], [-5.4, 6.413, 15.764], [-1.45, 1.206, 15.769], [3.292, 6.547, 16.724], [-4.533, 3.925, 16.728], [-0.639, 5.237, 16.728], [-3.069, 6.002, 16.818], [0.855, 7.308, 16.914], [-6.982, 4.711, 16.868], [-2.092, 3.125, 17.4], [1.811, 4.362, 17.454], [-2.091, 9.616, 17.437], [-5.21, 5.9, 18.227], [-1.3, 7.218, 18.201], [-1.283, 0.694, 18.225], [-4.377, 3.482, 19.081], [-0.5, 4.788, 19.092], [-4.404, 10.001, 19.086], [0.502, 8.383, 19.582], [0.503, 1.849, 19.605], [-3.42, 7.067, 19.58], [1.984, 3.916, 19.815], [-1.932, 9.14, 19.806], [-1.926, 2.62, 19.791], [-5.046, 5.42, 20.689], [-1.131, 6.742, 20.695], [2.802, 8.018, 20.704], [1.316, 5.913, 21.029], [-6.513, 3.298, 21.02], [-2.592, 4.611, 21.035], [-4.064, 2.486, 21.323], [-0.143, 3.782, 21.349], [-4.078, 9.029, 21.347], [0.674, 7.904, 22.26], [0.667, 1.344, 22.281], [-3.264, 6.601, 22.242], [-5.703, 7.355, 22.456], [-1.773, 8.675, 22.449], [-1.767, 2.139, 22.445], [-4.706, 4.431, 22.962], [-0.796, 5.739, 22.942], [3.129, 7.046, 23.016], [0.013, 3.293, 23.83], [-3.937, 8.564, 23.782], [-3.899, 2.026, 23.782], [-6.998, 4.814, 24.68], [-3.112, 6.159, 24.623], [0.821, 7.421, 24.669], [-2.119, 9.749, 25.094], [-2.093, 3.188, 25.179], [1.754, 4.479, 25.165]]}}, {"contact_face": "(20-1)", "contact_strains_percent": [-1.8, -3.6], "area_angstrom2": 92.2, "formula": "Al52Cu56Ge48Si48", "electron_barrier_eV": 0.49, "hole_barrier_eV": 0.54, "interface_energy_J_per_m2": 0.91, "k_mesh": [4, 2, 1], "largest_force_eV_per_angstrom": 0.033, "relaxation_settled": true, "thickest_mixed_layer_angstrom": 0.0, "contact_atoms": 108, "contact_atoms_over_3.6_angstrom_from_the_semiconductors": 76, "structure_from_the_learned_potential": {"lattice_angstrom": [[7.841, 0.0, 0.0], [0.0, 11.762, 0.0], [-0.001, -5.695, 37.725]], "species": ["Cu", "Cu", "Cu", "Cu", "Cu", "Cu", "Cu", "Cu", "Al", "Al", "Al", "Al", "Al", "Al", "Al", "Al", "Al", "Al", "Al", "Al", "Cu", "Cu", "Cu", "Cu", "Cu", "Cu", "Cu", "Cu", "Ge", "Ge", "Ge", "Ge", "Ge", "Ge", "Si", "Si", "Si", "Si", "Si", "Si", "Ge", "Ge", "Ge", "Ge", "Ge", "Ge", "Si", "Si", "Si", "Si", "Si", "Si", "Ge", "Ge", "Ge", "Ge", "Ge", "Ge", "Si", "Si", "Si", "Si", "Si", "Si", "Ge", "Ge", "Ge", "Ge", "Ge", "Ge", "Si", "Si", "Si", "Si", "Si", "Si", "Ge", "Ge", "Ge", "Ge", "Ge", "Ge", "Si", "Si", "Si", "Si", "Si", "Si", "Ge", "Ge", "Ge", "Ge", "Ge", "Ge", "Si", "Si", "Si", "Si", "Si", "Si", "Ge", "Ge", "Ge", "Ge", "Ge", "Ge", "Si", "Si", "Si", "Si", "Si", "Si", "Ge", "Ge", "Ge", "Ge", "Ge", "Ge", "Si", "Si", "Si", "Si", "Si", "Si", "Cu", "Cu", "Cu", "Cu", "Cu", "Cu", "Cu", "Cu", "Al", "Al", "Al", "Al", "Al", "Al", "Al", "Al", "Al", "Al", "Al", "Al", "Cu", "Cu", "Cu", "Cu", "Cu", "Cu", "Cu", "Cu", "Al", "Al", "Al", "Al", "Cu", "Cu", "Cu", "Cu", "Al", "Al", "Al", "Al", "Cu", "Cu", "Cu", "Cu", "Cu", "Cu", "Cu", "Cu", "Al", "Al", "Al", "Al", "Al", "Al", "Al", "Al", "Al", "Al", "Al", "Al", "Cu", "Cu", "Cu", "Cu", "Cu", "Cu", "Cu", "Cu", "Al", "Al", "Al", "Al", "Cu", "Cu", "Cu", "Cu", "Al", "Al", "Al", "Al"], "cartesian_positions_angstrom": [[1.958, 9.547, -14.73], [5.878, 9.547, -14.73], [3.917, 3.701, -14.672], [7.838, 3.701, -14.672], [7.839, 7.942, -14.652], [3.918, 7.942, -14.652], [5.878, 2.059, -14.636], [1.958, 2.06, -14.636], [1.955, 11.721, -13.382], [5.875, 11.721, -13.382], [3.915, 5.892, -13.364], [7.836, 5.892, -13.364], [5.878, 3.892, -13.114], [1.957, 3.892, -13.114], [3.918, 9.758, -13.098], [7.838, 9.758, -13.098], [3.916, 1.901, -13.012], [7.837, 1.901, -13.012], [5.878, 7.796, -12.991], [1.957, 7.796, -12.991], [7.835, 11.683, -11.699], [3.915, 11.683, -11.699], [7.838, 4.077, -11.649], [3.918, 4.077, -11.649], [1.957, 5.777, -11.633], [5.878, 5.777, -11.633], [5.878, 9.977, -11.548], [1.958, 9.977, -11.548], [3.925, 1.984, -10.417], [7.845, 1.984, -10.417], [3.921, 9.074, -10.352], [7.842, 9.074, -10.351], [7.841, 6.496, -10.325], [3.921, 6.496, -10.325], [1.964, 1.969, -9.089], [5.884, 1.969, -9.089], [1.961, 9.774, -9.036], [5.882, 9.774, -9.036], [5.881, 5.911, -9.002], [1.96, 5.911, -9.002], [1.962, 0.018, -7.681], [5.883, 0.018, -7.681], [5.883, 3.903, -7.662], [1.962, 3.903, -7.662], [1.961, 7.851, -7.569], [5.881, 7.851, -7.569], [3.921, -0.011, -6.269], [3.921, 3.93, -6.26], [3.92, 7.845, -6.212], [0.001, -0.011, -6.269], [0.001, 3.93, -6.26], [-0.0, 7.845, -6.212], [3.921, 1.96, -4.852], [3.921, 5.881, -4.852], [3.921, 9.802, -4.852], [0.0, 1.96, -4.852], [0.0, 5.881, -4.852], [0.0, 9.802, -4.852], [5.881, 9.802, -3.465], [5.881, 1.96, -3.465], [5.881, 5.881, -3.465], [1.96, 9.802, -3.465], [1.96, 1.96, -3.465], [1.96, 5.881, -3.465], [5.881, 0.0, -2.079], [5.881, 3.921, -2.079], [5.881, 7.841, -2.079], [1.96, 0.0, -2.079], [1.96, 3.921, -2.079], [1.96, 7.841, -2.079], [0.0, 7.841, -0.693], [0.0, 0.0, -0.693], [0.0, 3.921, -0.693], [3.921, 7.841, -0.693], [3.921, 0.0, -0.693], [3.921, 3.921, -0.693], [0.0, 9.802, 0.693], [0.0, 1.96, 0.693], [0.0, 5.881, 0.693], [3.921, 9.802, 0.693], [3.921, 1.96, 0.693], [3.921, 5.881, 0.693], [1.96, 5.881, 2.079], [1.96, 9.802, 2.079], [1.96, 1.96, 2.079], [5.881, 5.881, 2.079], [5.881, 9.802, 2.079], [5.881, 1.96, 2.079], [1.96, 7.841, 3.465], [1.96, 0.0, 3.465], [1.96, 3.921, 3.465], [5.881, 7.841, 3.465], [5.881, 0.0, 3.465], [5.881, 3.921, 3.465], [3.921, 3.921, 4.852], [3.921, 7.841, 4.852], [3.921, 0.0, 4.852], [7.841, 3.921, 4.852], [7.841, 7.841, 4.852], [7.841, 0.0, 4.852], [3.92, 5.867, 6.261], [3.922, 9.816, 6.268], [3.92, 1.958, 6.202], [7.841, 5.867, 6.261], [7.843, 9.815, 6.268], [7.841, 1.958, 6.202], [1.959, 1.955, 7.571], [5.88, 1.955, 7.571], [1.96, 5.89, 7.668], [5.88, 5.89, 7.668], [5.882, 9.793, 7.683], [1.962, 9.793, 7.683], [5.878, 3.877, 8.992], [1.957, 3.877, 8.992], [1.959, 0.046, 9.012], [5.88, 0.046, 9.012], [1.959, 7.834, 9.068], [5.88, 7.834, 9.068], [-0.002, 7.809, 10.419], [3.918, 7.809, 10.419], [7.837, 3.244, 10.399], [3.916, 3.244, 10.399], [7.837, 0.776, 10.425], [3.917, 0.776, 10.425], [1.954, 11.61, 11.501], [5.875, 11.61, 11.501], [5.876, 4.019, 11.561], [1.955, 4.019, 11.561], [3.914, 5.729, 11.558], [7.835, 5.73, 11.558], [3.914, 9.864, 11.621], [7.834, 9.864, 11.621], [5.875, 1.998, 12.898], [1.955, 1.999, 12.898], [7.835, 7.9, 12.954], [3.914, 7.901, 12.954], [5.875, 5.913, 13.034], [7.836, 0.027, 13.044], [1.955, 5.912, 13.035], [3.916, 0.027, 13.044], [7.835, 3.908, 13.279], [3.915, 3.908, 13.279], [1.952, 9.838, 13.314], [5.873, 9.838, 13.314], [1.955, 7.738, 14.566], [5.876, 7.738, 14.566], [3.915, 1.863, 14.58], [7.836, 1.863, 14.58], [7.836, 6.092, 14.598], [3.916, 6.092, 14.598], [1.956, 0.26, 14.654], [5.877, 0.26, 14.654], [3.916, 8.401, 15.952], [7.837, 8.401, 15.951], [5.876, 2.532, 15.947], [1.955, 2.532, 15.947], [3.915, 3.974, 15.963], [7.836, 3.974, 15.963], [5.876, 9.851, 15.946], [1.955, 9.851, 15.946], [1.956, 5.425, 15.963], [5.877, 5.425, 15.962], [3.917, 11.292, 15.981], [7.838, 11.292, 15.981], [1.956, 7.693, 17.285], [5.876, 7.693, 17.285], [3.916, 1.812, 17.276], [7.837, 1.812, 17.276], [3.916, 6.086, 17.334], [7.837, 6.086, 17.334], [5.877, 0.206, 17.344], [1.956, 0.206, 17.344], [5.875, 9.905, 18.578], [1.954, 9.905, 18.578], [7.835, 4.025, 18.583], [3.914, 4.025, 18.583], [3.917, 7.935, 18.826], [7.837, 7.935, 18.826], [5.877, 2.054, 18.826], [1.956, 2.054, 18.826], [1.954, 5.963, 19.074], [5.875, 5.963, 19.074], [3.915, 0.081, 19.068], [7.835, 0.081, 19.068], [3.916, 9.783, 20.32], [7.836, 9.783, 20.32], [5.876, 3.902, 20.31], [1.956, 3.902, 20.31], [5.877, 8.177, 20.367], [1.956, 8.177, 20.367], [7.838, 2.296, 20.374], [3.917, 2.296, 20.374], [5.877, 10.444, 21.695], [1.956, 10.444, 21.696], [7.838, 4.578, 21.671], [3.917, 4.578, 21.671], [5.877, 6.017, 21.71], [1.956, 6.017, 21.71], [7.837, 0.132, 21.687], [3.916, 0.132, 21.687], [3.917, 7.468, 21.701], [7.838, 7.468, 21.701], [5.878, 1.576, 21.709], [1.957, 1.576, 21.709]]}, "structure_relaxed_in_r2scan": {"lattice_angstrom": [[7.841, 0.0, 0.0], [0.0, 11.762, 0.0], [-0.002, -5.694, 37.753]], "species": ["Cu", "Cu", "Cu", "Cu", "Cu", "Cu", "Cu", "Cu", "Al", "Al", "Al", "Al", "Al", "Al", "Al", "Al", "Al", "Al", "Al", "Al", "Cu", "Cu", "Cu", "Cu", "Cu", "Cu", "Cu", "Cu", "Ge", "Ge", "Ge", "Ge", "Ge", "Ge", "Si", "Si", "Si", "Si", "Si", "Si", "Ge", "Ge", "Ge", "Ge", "Ge", "Ge", "Si", "Si", "Si", "Si", "Si", "Si", "Ge", "Ge", "Ge", "Ge", "Ge", "Ge", "Si", "Si", "Si", "Si", "Si", "Si", "Ge", "Ge", "Ge", "Ge", "Ge", "Ge", "Si", "Si", "Si", "Si", "Si", "Si", "Ge", "Ge", "Ge", "Ge", "Ge", "Ge", "Si", "Si", "Si", "Si", "Si", "Si", "Ge", "Ge", "Ge", "Ge", "Ge", "Ge", "Si", "Si", "Si", "Si", "Si", "Si", "Ge", "Ge", "Ge", "Ge", "Ge", "Ge", "Si", "Si", "Si", "Si", "Si", "Si", "Ge", "Ge", "Ge", "Ge", "Ge", "Ge", "Si", "Si", "Si", "Si", "Si", "Si", "Cu", "Cu", "Cu", "Cu", "Cu", "Cu", "Cu", "Cu", "Al", "Al", "Al", "Al", "Al", "Al", "Al", "Al", "Al", "Al", "Al", "Al", "Cu", "Cu", "Cu", "Cu", "Cu", "Cu", "Cu", "Cu", "Al", "Al", "Al", "Al", "Cu", "Cu", "Cu", "Cu", "Al", "Al", "Al", "Al", "Cu", "Cu", "Cu", "Cu", "Cu", "Cu", "Cu", "Cu", "Al", "Al", "Al", "Al", "Al", "Al", "Al", "Al", "Al", "Al", "Al", "Al", "Cu", "Cu", "Cu", "Cu", "Cu", "Cu", "Cu", "Cu", "Al", "Al", "Al", "Al", "Cu", "Cu", "Cu", "Cu", "Al", "Al", "Al", "Al"], "cartesian_positions_angstrom": [[1.958, 9.56, -14.755], [5.879, 9.56, -14.755], [3.918, 3.71, -14.675], [7.839, 3.71, -14.675], [7.839, 7.927, -14.639], [3.919, 7.927, -14.639], [5.879, 2.035, -14.638], [1.958, 2.035, -14.638], [1.958, 11.709, -13.363], [5.879, 11.709, -13.363], [3.918, 5.895, -13.331], [7.839, 5.895, -13.331], [5.879, 3.872, -13.116], [1.958, 3.872, -13.116], [3.919, 9.754, -13.099], [7.839, 9.754, -13.099], [3.918, 1.872, -13.035], [7.839, 1.872, -13.035], [5.879, 7.807, -12.98], [1.958, 7.807, -12.98], [7.839, 11.667, -11.698], [3.918, 11.667, -11.698], [7.839, 4.051, -11.644], [3.919, 4.051, -11.644], [1.959, 5.741, -11.639], [5.879, 5.741, -11.639], [5.879, 9.964, -11.529], [1.959, 9.964, -11.529], [3.921, 1.955, -10.428], [7.842, 1.955, -10.428], [3.92, 9.043, -10.375], [7.84, 9.043, -10.375], [7.84, 6.468, -10.343], [3.92, 6.468, -10.343], [1.961, 1.98, -9.085], [5.881, 1.98, -9.085], [1.959, 9.774, -9.036], [5.88, 9.774, -9.036], [5.88, 5.917, -8.982], [1.96, 5.917, -8.982], [1.96, 0.023, -7.679], [5.881, 0.023, -7.679], [5.881, 3.902, -7.653], [1.96, 3.902, -7.653], [1.96, 7.857, -7.572], [5.881, 7.857, -7.572], [3.921, -0.009, -6.267], [3.92, 3.932, -6.254], [3.92, 7.845, -6.208], [-0.0, -0.009, -6.267], [-0.0, 3.932, -6.254], [-0.0, 7.845, -6.208], [3.921, 1.96, -4.852], [3.921, 5.881, -4.852], [3.921, 9.802, -4.852], [0.0, 1.96, -4.852], [0.0, 5.881, -4.852], [0.0, 9.802, -4.852], [5.881, 9.802, -3.465], [5.881, 1.96, -3.465], [5.881, 5.881, -3.465], [1.96, 9.802, -3.465], [1.96, 1.96, -3.465], [1.96, 5.881, -3.465], [5.881, 0.0, -2.079], [5.881, 3.921, -2.079], [5.881, 7.841, -2.079], [1.96, 0.0, -2.079], [1.96, 3.921, -2.079], [1.96, 7.841, -2.079], [0.0, 7.841, -0.693], [0.0, 0.0, -0.693], [0.0, 3.921, -0.693], [3.921, 7.841, -0.693], [3.921, 0.0, -0.693], [3.921, 3.921, -0.693], [0.0, 9.802, 0.693], [0.0, 1.96, 0.693], [0.0, 5.881, 0.693], [3.921, 9.802, 0.693], [3.921, 1.96, 0.693], [3.921, 5.881, 0.693], [1.96, 5.881, 2.079], [1.96, 9.802, 2.079], [1.96, 1.96, 2.079], [5.881, 5.881, 2.079], [5.881, 9.802, 2.079], [5.881, 1.96, 2.079], [1.96, 7.841, 3.465], [1.96, 0.0, 3.465], [1.96, 3.921, 3.465], [5.881, 7.841, 3.465], [5.881, 0.0, 3.465], [5.881, 3.921, 3.465], [3.921, 3.921, 4.852], [3.921, 7.841, 4.852], [3.921, 0.0, 4.852], [7.841, 3.921, 4.852], [7.841, 7.841, 4.852], [7.841, 0.0, 4.852], [3.92, 5.868, 6.257], [3.921, 9.81, 6.261], [3.92, 1.96, 6.21], [7.841, 5.868, 6.257], [7.841, 9.81, 6.261], [7.84, 1.96, 6.21], [1.959, 1.956, 7.576], [5.88, 1.956, 7.576], [1.96, 5.893, 7.657], [5.88, 5.893, 7.657], [5.881, 9.783, 7.668], [1.96, 9.783, 7.668], [5.879, 3.879, 8.992], [1.958, 3.879, 8.992], [1.959, 0.041, 9.006], [5.88, 0.04, 9.006], [1.959, 7.828, 9.066], [5.88, 7.828, 9.066], [-0.001, 7.842, 10.423], [3.919, 7.842, 10.423], [7.839, 3.24, 10.406], [3.918, 3.24, 10.406], [7.839, 0.784, 10.428], [3.918, 0.784, 10.428], [1.957, 11.617, 11.473], [5.878, 11.617, 11.473], [5.878, 4.05, 11.544], [1.957, 4.05, 11.544], [3.917, 5.768, 11.544], [7.837, 5.768, 11.544], [3.917, 9.876, 11.614], [7.838, 9.876, 11.614], [5.877, 1.988, 12.872], [1.957, 1.988, 12.872], [7.837, 7.929, 12.972], [3.916, 7.929, 12.972], [5.877, 5.928, 13.025], [7.838, 0.029, 13.035], [1.956, 5.928, 13.025], [3.917, 0.029, 13.035], [7.837, 3.905, 13.224], [3.917, 3.905, 13.224], [1.956, 9.85, 13.29], [5.877, 9.85, 13.29], [1.956, 7.759, 14.557], [5.877, 7.759, 14.557], [3.917, 1.879, 14.55], [7.837, 1.879, 14.55], [7.837, 6.083, 14.594], [3.917, 6.083, 14.594], [1.957, 0.248, 14.676], [5.877, 0.248, 14.676], [3.917, 8.384, 15.964], [7.837, 8.384, 15.964], [5.877, 2.524, 15.931], [1.956, 2.524, 15.931], [3.917, 3.981, 15.958], [7.837, 3.981, 15.958], [5.877, 9.858, 15.951], [1.956, 9.858, 15.951], [1.956, 5.443, 15.976], [5.877, 5.443, 15.976], [3.917, 11.308, 15.999], [7.838, 11.308, 15.999], [1.956, 7.711, 17.289], [5.877, 7.711, 17.289], [3.917, 1.825, 17.246], [7.837, 1.825, 17.246], [3.917, 6.076, 17.341], [7.837, 6.076, 17.341], [5.877, 0.203, 17.364], [1.957, 0.203, 17.364], [5.877, 9.917, 18.6], [1.956, 9.917, 18.6], [7.837, 4.02, 18.595], [3.917, 4.02, 18.595], [3.917, 7.934, 18.831], [7.837, 7.934, 18.831], [5.877, 2.052, 18.835], [1.957, 2.052, 18.835], [1.956, 5.95, 19.07], [5.877, 5.95, 19.07], [3.917, 0.086, 19.073], [7.837, 0.086, 19.073], [3.917, 9.79, 20.322], [7.838, 9.79, 20.322], [5.877, 3.904, 20.304], [1.957, 3.904, 20.304], [5.877, 8.153, 20.377], [1.957, 8.153, 20.377], [7.838, 2.282, 20.418], [3.917, 2.282, 20.418], [5.877, 10.419, 21.694], [1.957, 10.419, 21.694], [7.838, 4.557, 21.67], [3.917, 4.557, 21.67], [5.877, 6.01, 21.72], [1.957, 6.01, 21.72], [7.838, 0.123, 21.705], [3.917, 0.123, 21.705], [3.917, 7.486, 21.707], [7.838, 7.486, 21.707], [5.877, 1.585, 21.739], [1.957, 1.585, 21.739]]}}, {"contact_face": "(20-1)", "contact_strains_percent": [3.5, 1.6], "area_angstrom2": 76.9, "formula": "Al45Cu40Ge51Si46", "electron_barrier_eV": 0.83, "hole_barrier_eV": 0.21, "interface_energy_J_per_m2": 1.11, "k_mesh": [4, 4, 1], "largest_force_eV_per_angstrom": 0.037, "relaxation_settled": true, "thickest_mixed_layer_angstrom": 0.0, "contact_atoms": 85, "contact_atoms_over_3.6_angstrom_from_the_semiconductors": 63, "structure_from_the_learned_potential": {"lattice_angstrom": [[3.921, 7.841, 0.0], [-7.841, 3.921, 0.0], [-5.591, -1.394, 43.361]], "species": ["Cu", "Al", "Cu", "Al", "Cu", "Al", "Al", "Al", "Al", "Cu", "Cu", "Cu", "Cu", "Cu", "Cu", "Al", "Al", "Al", "Al", "Al", "Al", "Al", "Al", "Al", "Cu", "Ge", "Ge", "Ge", "Ge", "Ge", "Si", "Si", "Si", "Si", "Si", "Ge", "Ge", "Ge", "Ge", "Ge", "Si", "Si", "Si", "Si", "Si", "Ge", "Ge", "Ge", "Ge", "Ge", "Si", "Si", "Si", "Si", "Si", "Ge", "Ge", "Ge", "Ge", "Ge", "Si", "Si", "Si", "Si", "Si", "Ge", "Ge", "Ge", "Ge", "Ge", "Si", "Si", "Si", "Si", "Si", "Ge", "Ge", "Ge", "Ge", "Ge", "Si", "Si", "Si", "Si", "Si", "Ge", "Ge", "Ge", "Ge", "Ge", "Si", "Si", "Si", "Si", "Si", "Ge", "Ge", "Ge", "Ge", "Ge", "Si", "Si", "Si", "Si", "Si", "Ge", "Ge", "Ge", "Ge", "Ge", "Si", "Si", "Si", "Si", "Si", "Ge", "Ge", "Ge", "Ge", "Ge", "Ge", "Si", "Al", "Al", "Al", "Cu", "Cu", "Cu", "Al", "Al", "Al", "Cu", "Cu", "Cu", "Cu", "Cu", "Cu", "Al", "Al", "Al", "Al", "Al", "Al", "Al", "Al", "Al", "Cu", "Cu", "Cu", "Cu", "Cu", "Cu", "Al", "Al", "Al", "Cu", "Cu", "Cu", "Al", "Al", "Al", "Cu", "Cu", "Cu", "Cu", "Cu", "Cu", "Al", "Al", "Al", "Al", "Al", "Al", "Al", "Al", "Al", "Cu", "Cu", "Cu", "Cu", "Cu", "Cu"], "cartesian_positions_angstrom": [[-3.794, 5.804, -18.334], [-5.313, 3.74, -18.27], [0.083, 0.547, -18.233], [-1.376, 5.051, -18.233], [0.114, 7.123, -18.217], [-6.215, 6.523, -18.194], [-2.304, 7.872, -18.138], [2.513, 6.342, -18.113], [-2.324, 1.316, -18.046], [-3.111, 3.63, -16.922], [0.862, 4.86, -16.874], [-4.535, 7.956, -16.884], [-0.542, 2.639, -16.806], [-3.117, 10.198, -16.824], [-0.596, 9.33, -16.731], [-3.635, 5.845, -15.846], [0.059, 7.07, -15.727], [-0.131, 0.452, -15.724], [-1.161, 4.561, -15.479], [-5.279, 3.645, -15.451], [-2.5, 8.347, -15.362], [-6.232, 6.552, -15.35], [2.492, 5.699, -15.097], [-2.399, 2.116, -15.028], [-1.847, 6.367, -14.147], [1.936, 7.836, -13.577], [1.976, 3.952, -13.25], [-1.981, 4.057, -13.144], [-5.831, 3.246, -13.059], [-2.025, 8.509, -12.887], [3.855, 7.788, -11.954], [0.07, 7.878, -11.892], [0.028, 3.948, -11.854], [-3.914, 3.883, -11.747], [-4.01, 7.859, -11.747], [0.029, 1.931, -10.51], [-0.003, 5.909, -10.461], [-3.932, 5.875, -10.399], [-4.034, 9.841, -10.388], [-3.811, 1.929, -10.365], [-1.967, 9.806, -9.083], [-1.951, 5.896, -9.045], [-5.899, 5.865, -9.041], [-1.874, 1.949, -9.004], [1.899, 5.916, -8.983], [-1.972, 7.859, -7.655], [-5.874, 3.906, -7.648], [-1.934, 3.932, -7.643], [1.939, 3.916, -7.643], [1.963, 7.856, -7.59], [-0.018, 7.851, -6.24], [-3.91, 3.92, -6.256], [-3.931, 7.842, -6.255], [0.015, -0.006, -6.235], [0.002, 3.922, -6.234], [-3.921, 1.96, -4.852], [-3.921, 5.881, -4.852], [-3.921, 9.802, -4.852], [0.0, 1.96, -4.852], [0.0, 5.881, -4.852], [1.96, 5.881, -3.465], [-1.96, 1.96, -3.465], [-1.96, 5.881, -3.465], [-1.96, 9.802, -3.465], [-5.881, 5.881, -3.465], [1.96, 7.841, -2.079], [-1.96, 3.921, -2.079], [-1.96, 7.841, -2.079], [-5.881, 3.921, -2.079], [1.96, 3.921, -2.079], [-3.921, 7.841, -0.693], [0.0, 0.0, -0.693], [0.0, 3.921, -0.693], [0.0, 7.841, -0.693], [-3.921, 3.921, -0.693], [-3.921, 9.802, 0.693], [0.0, 1.96, 0.693], [0.0, 5.881, 0.693], [-3.921, 1.96, 0.693], [-3.921, 5.881, 0.693], [-1.96, 5.881, 2.079], [-1.96, 9.802, 2.079], [-5.881, 5.881, 2.079], [1.96, 5.881, 2.079], [-1.96, 1.96, 2.079], [-1.96, 7.841, 3.465], [-5.881, 3.921, 3.465], [1.96, 3.921, 3.465], [1.96, 7.841, 3.465], [-1.96, 3.921, 3.465], [0.0, 3.921, 4.852], [0.0, 7.841, 4.852], [-3.921, 3.921, 4.852], [-3.921, 7.841, 4.852], [0.0, 0.0, 4.852], [0.004, 5.877, 6.238], [-3.935, 1.96, 6.252], [-3.916, 5.886, 6.236], [-3.922, 9.793, 6.242], [0.01, 1.96, 6.254], [-1.957, 5.908, 7.621], [-1.965, 1.958, 7.632], [1.959, 5.836, 7.632], [-5.856, 5.868, 7.65], [-1.982, 9.814, 7.658], [1.974, 7.8, 8.984], [-1.99, 3.952, 8.991], [-1.959, 7.851, 9.05], [-5.88, 3.926, 9.072], [-5.864, 7.806, 9.072], [0.04, 7.859, 10.398], [-0.047, 3.859, 10.398], [-0.029, 0.065, 10.434], [-3.908, 3.864, 10.456], [-3.895, 7.826, 10.494], [-0.005, 5.848, 11.694], [-3.702, 9.859, 11.783], [-0.667, 1.984, 11.815], [-3.351, 1.908, 11.822], [-4.028, 5.823, 11.856], [2.046, 6.212, 13.034], [-1.949, 5.607, 13.081], [-5.546, 5.817, 13.92], [-2.496, 10.22, 14.009], [2.254, 8.538, 14.099], [-0.114, 2.596, 14.136], [-0.091, 9.463, 14.147], [-4.078, 8.143, 14.198], [-2.511, 3.488, 14.317], [-1.657, 7.637, 14.417], [1.412, 4.409, 14.75], [-7.24, 4.489, 15.38], [-4.778, 3.71, 15.411], [-0.887, 5.001, 15.44], [-3.345, 5.942, 15.422], [3.042, 6.289, 15.478], [0.546, 7.272, 15.53], [-0.255, 2.894, 16.629], [-4.049, 8.161, 16.669], [-0.207, 9.481, 16.662], [-5.418, 5.55, 16.836], [2.458, 8.137, 16.91], [-1.486, 6.786, 16.994], [-2.762, 10.725, 17.138], [-2.812, 4.211, 17.15], [1.125, 5.544, 17.223], [-6.041, 7.346, 18.333], [-2.121, 8.694, 18.356], [-2.114, 2.145, 18.335], [-3.566, 6.432, 18.391], [0.377, 7.761, 18.399], [0.392, 1.204, 18.358], [-4.324, 8.752, 19.624], [-4.322, 2.232, 19.616], [-0.398, 3.532, 19.603], [-2.827, 4.275, 19.663], [1.101, 5.566, 19.682], [-2.828, 10.809, 19.669], [-5.255, 5.02, 19.698], [-1.334, 6.326, 19.729], [2.594, 7.639, 19.701], [-6.03, 7.348, 20.954], [-2.113, 8.661, 20.952], [-2.11, 2.137, 20.936], [-3.541, 6.405, 20.988], [0.384, 7.705, 20.982], [0.388, 1.183, 20.973], [-2.849, 10.886, 22.199], [-2.864, 4.365, 22.204], [1.066, 5.648, 22.198], [-4.142, 8.231, 22.451], [-0.237, 9.574, 22.406], [-0.23, 3.033, 22.423], [-5.456, 5.609, 22.635], [-1.518, 6.917, 22.629], [2.39, 8.211, 22.572], [-4.762, 10.098, 23.851], [-4.76, 3.571, 23.876], [-0.873, 4.861, 23.895], [-2.282, 9.157, 23.916], [-2.274, 2.637, 23.87], [1.65, 3.948, 23.923]]}, "structure_relaxed_in_r2scan": {"lattice_angstrom": [[3.921, 7.841, 0.0], [-7.841, 3.921, 0.0], [-5.583, -1.439, 43.407]], "species": ["Cu", "Al", "Cu", "Al", "Cu", "Al", "Al", "Al", "Al", "Cu", "Cu", "Cu", "Cu", "Cu", "Cu", "Al", "Al", "Al", "Al", "Al", "Al", "Al", "Al", "Al", "Cu", "Ge", "Ge", "Ge", "Ge", "Ge", "Si", "Si", "Si", "Si", "Si", "Ge", "Ge", "Ge", "Ge", "Ge", "Si", "Si", "Si", "Si", "Si", "Ge", "Ge", "Ge", "Ge", "Ge", "Si", "Si", "Si", "Si", "Si", "Ge", "Ge", "Ge", "Ge", "Ge", "Si", "Si", "Si", "Si", "Si", "Ge", "Ge", "Ge", "Ge", "Ge", "Si", "Si", "Si", "Si", "Si", "Ge", "Ge", "Ge", "Ge", "Ge", "Si", "Si", "Si", "Si", "Si", "Ge", "Ge", "Ge", "Ge", "Ge", "Si", "Si", "Si", "Si", "Si", "Ge", "Ge", "Ge", "Ge", "Ge", "Si", "Si", "Si", "Si", "Si", "Ge", "Ge", "Ge", "Ge", "Ge", "Si", "Si", "Si", "Si", "Si", "Ge", "Ge", "Ge", "Ge", "Ge", "Ge", "Si", "Al", "Al", "Al", "Cu", "Cu", "Cu", "Al", "Al", "Al", "Cu", "Cu", "Cu", "Cu", "Cu", "Cu", "Al", "Al", "Al", "Al", "Al", "Al", "Al", "Al", "Al", "Cu", "Cu", "Cu", "Cu", "Cu", "Cu", "Al", "Al", "Al", "Cu", "Cu", "Cu", "Al", "Al", "Al", "Cu", "Cu", "Cu", "Cu", "Cu", "Cu", "Al", "Al", "Al", "Al", "Al", "Al", "Al", "Al", "Al", "Cu", "Cu", "Cu", "Cu", "Cu", "Cu"], "cartesian_positions_angstrom": [[-3.804, 5.817, -18.35], [-5.314, 3.742, -18.258], [0.076, 0.562, -18.245], [-1.387, 5.068, -18.227], [0.118, 7.136, -18.219], [-6.222, 6.528, -18.196], [-2.311, 7.869, -18.148], [2.515, 6.341, -18.089], [-2.324, 1.32, -18.037], [-3.105, 3.637, -16.909], [0.854, 4.861, -16.866], [-4.537, 7.961, -16.849], [-0.547, 2.647, -16.781], [-3.122, 10.193, -16.81], [-0.593, 9.332, -16.72], [-3.627, 5.857, -15.849], [0.042, 7.074, -15.707], [-0.128, 0.472, -15.701], [-1.171, 4.565, -15.453], [-5.289, 3.656, -15.422], [-2.467, 8.354, -15.336], [-6.225, 6.532, -15.292], [2.496, 5.7, -15.066], [-2.409, 2.126, -14.988], [-1.86, 6.361, -14.127], [1.925, 7.857, -13.561], [1.981, 3.948, -13.233], [-1.974, 4.046, -13.126], [-5.822, 3.21, -13.045], [-2.03, 8.491, -12.857], [3.874, 7.77, -11.942], [0.058, 7.867, -11.858], [0.034, 3.945, -11.822], [-3.915, 3.873, -11.741], [-4.014, 7.85, -11.717], [0.034, 1.92, -10.503], [-0.005, 5.902, -10.436], [-3.933, 5.861, -10.391], [-4.036, 9.831, -10.372], [-3.81, 1.929, -10.356], [-1.966, 9.799, -9.073], [-1.957, 5.892, -9.035], [-5.897, 5.856, -9.032], [-1.871, 1.944, -8.999], [1.899, 5.914, -8.967], [-1.973, 7.853, -7.648], [-5.876, 3.9, -7.644], [-1.932, 3.928, -7.641], [1.938, 3.912, -7.64], [1.964, 7.855, -7.585], [-0.015, 7.853, -6.238], [-3.91, 3.918, -6.255], [-3.931, 7.84, -6.252], [0.014, -0.008, -6.232], [0.002, 3.921, -6.232], [-3.921, 1.96, -4.852], [-3.921, 5.881, -4.852], [-3.921, 9.802, -4.852], [0.0, 1.96, -4.852], [0.0, 5.881, -4.852], [1.96, 5.881, -3.465], [-1.96, 1.96, -3.465], [-1.96, 5.881, -3.465], [-1.96, 9.802, -3.465], [-5.881, 5.881, -3.465], [1.96, 7.841, -2.079], [-1.96, 3.921, -2.079], [-1.96, 7.841, -2.079], [-5.881, 3.921, -2.079], [1.96, 3.921, -2.079], [-3.921, 7.841, -0.693], [0.0, 0.0, -0.693], [0.0, 3.921, -0.693], [0.0, 7.841, -0.693], [-3.921, 3.921, -0.693], [-3.921, 9.802, 0.693], [0.0, 1.96, 0.693], [0.0, 5.881, 0.693], [-3.921, 1.96, 0.693], [-3.921, 5.881, 0.693], [-1.96, 5.881, 2.079], [-1.96, 9.802, 2.079], [-5.881, 5.881, 2.079], [1.96, 5.881, 2.079], [-1.96, 1.96, 2.079], [-1.96, 7.841, 3.465], [-5.881, 3.921, 3.465], [1.96, 3.921, 3.465], [1.96, 7.841, 3.465], [-1.96, 3.921, 3.465], [0.0, 3.921, 4.852], [0.0, 7.841, 4.852], [-3.921, 3.921, 4.852], [-3.921, 7.841, 4.852], [0.0, 0.0, 4.852], [0.01, 5.878, 6.237], [-3.93, 1.962, 6.249], [-3.908, 5.888, 6.226], [-3.917, 9.795, 6.237], [0.012, 1.964, 6.25], [-1.951, 5.911, 7.61], [-1.962, 1.967, 7.629], [1.969, 5.85, 7.625], [-5.844, 5.883, 7.626], [-1.978, 9.813, 7.645], [1.982, 7.817, 8.983], [-1.984, 3.961, 8.986], [-1.951, 7.849, 9.033], [-5.873, 3.94, 9.029], [-5.847, 7.819, 9.045], [0.042, 7.858, 10.393], [-0.019, 3.881, 10.367], [-0.004, 0.087, 10.403], [-3.918, 3.88, 10.428], [-3.883, 7.835, 10.464], [0.008, 5.847, 11.712], [-3.643, 9.879, 11.737], [-0.66, 2.016, 11.776], [-3.315, 1.926, 11.784], [-4.056, 5.833, 11.832], [2.122, 6.296, 12.983], [-1.974, 5.618, 13.055], [-5.549, 5.863, 13.916], [-2.507, 10.224, 13.989], [2.233, 8.567, 14.082], [-0.117, 2.605, 14.135], [-0.101, 9.459, 14.146], [-4.107, 8.159, 14.204], [-2.514, 3.476, 14.257], [-1.689, 7.656, 14.387], [1.353, 4.49, 14.596], [-7.245, 4.494, 15.357], [-4.779, 3.705, 15.404], [-0.913, 4.994, 15.423], [-3.359, 5.937, 15.357], [3.027, 6.288, 15.478], [0.521, 7.261, 15.493], [-0.255, 2.887, 16.613], [-4.044, 8.145, 16.644], [-0.19, 9.484, 16.657], [-5.409, 5.525, 16.839], [2.434, 8.147, 16.886], [-1.505, 6.791, 16.976], [-2.786, 10.728, 17.125], [-2.821, 4.215, 17.135], [1.114, 5.544, 17.192], [-6.052, 7.348, 18.311], [-2.119, 8.702, 18.34], [-2.117, 2.144, 18.327], [-3.576, 6.44, 18.417], [0.357, 7.759, 18.425], [0.375, 1.202, 18.385], [-4.328, 8.751, 19.64], [-4.328, 2.234, 19.633], [-0.41, 3.529, 19.619], [-2.829, 4.271, 19.681], [1.1, 5.56, 19.688], [-2.828, 10.802, 19.681], [-5.261, 5.018, 19.694], [-1.341, 6.32, 19.712], [2.584, 7.631, 19.693], [-6.042, 7.332, 20.941], [-2.112, 8.644, 20.93], [-2.108, 2.117, 20.919], [-3.548, 6.399, 21.009], [0.377, 7.694, 21.006], [0.385, 1.166, 20.989], [-2.837, 10.859, 22.228], [-2.861, 4.342, 22.234], [1.076, 5.622, 22.23], [-4.145, 8.216, 22.486], [-0.244, 9.56, 22.439], [-0.238, 3.015, 22.454], [-5.462, 5.609, 22.661], [-1.526, 6.917, 22.653], [2.376, 8.209, 22.598], [-4.762, 10.087, 23.882], [-4.757, 3.56, 23.909], [-0.876, 4.853, 23.922], [-2.292, 9.144, 23.997], [-2.28, 2.622, 23.945], [1.641, 3.918, 23.987]]}}], "notes_on_the_results": {"notes": ["the search could add or remove atoms at the chemical potentials given, as if from a reservoir, and the interface energy includes what that gained; had the two crystals been their only source, with pure elements left over, the same cells would give 1.13 J/m², or less if those elements reacted in turn"]}, "run_times": ["structure search with the learned potential PET-MAD, 6 runs (179 to 204 atoms): 694 to 1,562 s each on 16 vCPUs (AMD EPYC, Intel Xeon).", "r²SCAN relaxation in our DFT code, 4 runs (182 to 204 atoms): 170 to 283 s each on 16 vCPUs (AMD EPYC).", "r²SCAN single point in our DFT code (190 atoms): 1,397 s on 16 vCPUs (Intel Xeon).", "r²SCAN single point in our DFT code, 2 runs (182 to 185 atoms): 151 to 302 s each on 60 vCPUs (AMD EPYC, Intel Xeon).", "r²SCAN single point in our DFT code (204 atoms): 184 s on 16 vCPUs (AMD EPYC)."]}